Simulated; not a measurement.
{"formula": "BaGaWO5", "space_group": "C2/c", "property": "altermagnetism and spin splitting", "method": {"name": "r²SCAN+U (U = 3 eV on W)", "program": "dft", "known_error": "Its classing of a given order agreed with a second analysis for all 137 antiferromagnets in our tests, so it is as sure as the calculated order and structure."}, "notes": ["The values leave out spin–orbit coupling.", "The remaining notes are on the crystal's structure and ground state.", "The gap in r²SCAN+U may be too narrow, but a U on Mo or W can also open a gap in a crystal that is really a metal.", "The magnetic orders were compared without spin–orbit coupling, which is strong on W, and can change which is lowest.", "r²SCAN+U can choose the wrong magnetic order, or give one to a crystal that really has none.", "A U can give moments to a compound with one d electron that really has none, as it does the metal SrVO₃, and VO₂, whose ions really pair."], "caution": "The crystal's structure or ground state is in some doubt; see the notes after the results.", "structure": {"cell": {"a": 7.037, "b": 9.451, "c": 7.573, "beta": 114.07}, "sites": [["Ba", "4e", 0, 0.3294, 0.25], ["Ga", "4e", 0, 0.6929, 0.25], ["W", "4a", 0, 0, 0], ["O", "4e", 0, 0.0465, 0.25], ["O", "8f", 0.0877, 0.1988, 0.595], ["O", "8f", 0.2101, 0.4318, 0.8996]], "relaxed_in": "r²SCAN+U (U = 3 eV on W)", "starting_structure": "a calculated one from the Alexandria database"}, "values": {"is_altermagnet": false, "largest_spin_moment_within_a_sphere_μB": 0.46, "best_other_order_less_best_altermagnet_meV_per_magnetic_atom": -26}, "ground_state": {"method": "r²SCAN+U", "program": "dft", "energy_above_hull_meV_per_atom": 92, "magnetic_order": "antiferromagnetic"}, "notes_on_the_results": {"notes": ["In the calculated order, spins are parallel out to 3.79 Å, and opposed in all of the W–W pairs at 5.89 Å and in all at 6.18 Å. The real crystal's pattern can be another.", "It isn't an altermagnet, since a translation takes one spin's atoms to the other's, which makes the two spins' bands the same at every k-point. Of the orders that were searched, the best altermagnet lies 26 meV per W higher. That compares the best order of each sort on the structure and k-points of the search's rougher runs, and so leaves out what each gains by relaxing.", "The remaining notes are on the crystal's structure and ground state.", "The lowest calculated mixture of competing phases rests on the fitted energy of W, with which that metal's compounds are usually off by 0.1 eV for each of its atoms, and seldom by over 0.3. Alloys and other metal-rich compounds of W are left out in r²SCAN+U, and one of them might lower the mixture."]}}